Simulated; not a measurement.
{"formula": "Ag3GeF7", "space_group": "Cm", "property": "spontaneous polarisation and its reversal", "method": {"name": "r²SCAN, by the Berry phase along a path from a relaxed non-polar structure, at 0 K", "program": "The DFT code, with our own scripts for that structure, the path, the branch and the barrier", "known_error": "In our tests on 22 ferroelectric phases, the polarisation at 0 K was typically 28% from the one measured at finite temperature and usually too high, by half or more in all five with barriers under 5 meV per atom. At worst it was 6.6 times the measured one in SrBi₂Ta₂O₉ and 3.5 times in Sn₂P₂S₆, or 1.9 and 2.3 times other published values, which we took up only after seeing those misses. No measurement tests the barrier or the field."}, "notes": ["The polarisation is the change from the reference, a non-polar structure halfway to the reversed crystal, on the one branch that the Berry phase follows over 6 points of a path from there to the crystal, which are interpolated and not relaxed. It is the charge that this route carries, and one that moves other atoms, or turns whole molecules, can give another size or the opposite sign.", "The components add as vectors along the cell's oblique axes, and so aren't projections.", "The reference was relaxed with its symmetry held, and is given with its own axes, origin and order of sites.", "The shifts of the crystal's sites run from the reference to the crystal, and are measured from the mean of the F atoms.", "The reference is the top of the path. Another route could be easier.", "The ideal field comes from the path's steepest slope of the energy against the polarisation, with the whole crystal turning over at once. Real crystals switch at far lower fields, by moving the walls between domains, if they don't break down first.", "The remaining notes are on the crystal's structure and ground state.", "r²SCAN puts Cu's and Ag's filled d levels too high, so such a compound's gap is typically 1 to 2 eV too narrow, and can close."], "caution": "The crystal's structure or ground state is in some doubt; see the notes after the results.", "structure": {"cell": {"a": 7.933, "b": 7.545, "c": 5.74, "beta": 116.8}, "sites": [["Ag", "2a", 0, 0, 0], ["Ag", "4b", 0.0199, 0.2334, 0.4023], ["Ge", "2a", 0.5078, 0, 0.9138], ["F", "2a", -0.0115, 0, 0.6073], ["F", "2a", 0.3855, 0, 0.1173], ["F", "2a", 0.6434, 0, 0.7306], ["F", "4b", 0.1632, 0.3291, 0.1262], ["F", "4b", 0.359, 0.1709, 0.7092]], "relaxed_in": "r²SCAN", "starting_structure": "a calculated one from the Alexandria database"}, "values": {"spontaneous_polarisation_μC_per_cm2": 8.8, "switching_barrier_upper_bound_meV_per_atom": 21.8, "polar_well_depth_upper_bound_meV_per_atom": 21.8, "ideal_switching_field_upper_bound_MV_per_cm": 95.6, "its_components_along_the_axes_μC_per_cm2": {"a": 0.2, "c": -8.7}, "quanta_between_branches_μC_per_cm2": {"a": 82.9, "c": 60.0}, "shifts_along_the_polarisation_Å": {"Ag1": -0.34, "Ag2": 0.29, "Ge": 0.18, "F1": -1.0, "F2": 0.61, "F3": -0.3, "F4": -0.15, "F5": 0.5}, "reference_band_gap_eV": 1.26, "reference_energy_above_the_crystal_meV_per_atom": 21.8, "reference_structure": {"space_group": "C2/m", "cell": {"a": 6.729, "b": 8.809, "c": 5.18, "beta": 100.7}, "sites": [["Ag", "2a", 0, 0, 0], ["Ag", "4h", 0, 0.2489, 0.5], ["Ge", "2b", 0, 0.5, 0], ["F", "2c", 0, 0, 0.5], ["F", "4i", 0.3565, 0, 0.2633], ["F", "8j", 0.1661, 0.3543, 0.1614]]}}, "ground_state": {"method": "r²SCAN", "program": "dft", "energy_above_hull_meV_per_atom": 26, "magnetic_order": "none"}, "notes_on_the_results": {"notes": ["The path has a gap at every point that was calculated.", "The remaining notes are on the crystal's structure and ground state.", "The crystal's relaxation moved far from the starting structure."]}, "run_times": {"this_property": ["r²SCAN relaxation, 2 runs (11 atoms): 15 s (64 k-points, 2 steps) and 21 s (60 k-points, 11 steps) on 4 vCPUs (AMD EPYC).", "r²SCAN relaxation (11 atoms, 288 k-points, 2 steps): 9 s on 16 vCPUs (AMD EPYC).", "r²SCAN single point with band energies (11 atoms, 64 k-points, bands at 125 k-points): 7 s on 16 vCPUs (AMD EPYC).", "r²SCAN single point with band energies (11 atoms, 64 k-points, bands at 10 k-points): 6 s on 4 vCPUs (AMD EPYC).", "r²SCAN single point with Berry-phase polarisation, 6 runs (11 atoms, 252 k-points): 48 to 65 s each on 4 vCPUs (AMD EPYC), summing to 6.0 min.", "Together these used 31 vCPU-minutes."]}}